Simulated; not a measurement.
{"formula": "Cs2O2", "space_group": "Immm", "property": "point defect", "of": {"defect": "O vacancy"}, "method": {"name": "DD-RSH-CAM supercell at one k-point, with the atoms held where r²SCAN+rVV10 left them after a search in PBEsol, and corrected for its size", "program": "VASP 6.6.1, with our DFT code for the band gap and the permittivities, and pydefect 0.10.1 for the correction", "known_error": "Seven anion vacancies' levels were 0.2 eV from measured ones on average."}, "notes": ["Charges from +2 to −2 were calculated, in a supercell of 48 atoms whose images lie 9.8 Å apart. There, at one mean-value k-point, away from Γ, VASP relaxed eight defect structures with PBEsol, and then, with r²SCAN+rVV10, the best at each charge that the defect held. A relaxation stops, often at its first step in the second functional, once it is predicted to gain under 4 meV more in the first or 8 meV in the second, and that gain is counted. One that runs out of steps may have up to 50 meV left. The size correction (after Kumagai and Oba) uses a static permittivity of 6.7 to 7.4 by axis.", "The remaining notes are on the crystal's structure and ground state.", "The gap in r²SCAN+rVV10 is typically 20 to 30% too narrow, by our tests."], "caution": "Some of these results are doubtful; see the notes after them.", "values": {"host_band_gap_eV": 5.31, "stable_charges": [0, -1], "transition_levels": [{"charges": "0/-1", "above_valence_band_eV": 4.72, "below_conduction_band_eV": 0.59}]}, "structure": {"cell": {"a": 4.258, "b": 6.384, "c": 7.483}, "sites": [["Cs", "4i", 0, 0, 0.2517], ["O", "4g", 0, 0.383, 0]], "relaxed_in": "r²SCAN+rVV10", "starting_structure": "a measured one from the Crystallography Open Database"}, "ground_state": {"method": "r²SCAN+rVV10", "program": "our DFT code", "energy_above_hull_meV_per_atom": 0, "magnetic_order": "none"}, "notes_on_the_results": {"notes": ["VASP then ran DD-RSH-CAM on three of the defect's structures and on the perfect cell, with the atoms held. Those are the states that were stable in r²SCAN or might become so, and the hybrid hasn't tested any other charge. The valence-band top is the perfect cell's highest level, moved by r²SCAN's step from its k-point to the true top, and the gap of 5.3 eV is DD-RSH-CAM's by our DFT code. DD-RSH-CAM's share of exact exchange falls from 100% at short range to 33% at long range, which is the inverse of the crystal's electronic permittivity, and is half way between at 0.4 Å.", "As the Fermi level rises through the gap, the defect's charge goes from 0 to −1. (0/−1) lies 4.72 eV above the valence-band top and 0.59 eV below the conduction-band bottom. No positive state was found to be stable in the gap.", "Counting from the valence-band top, the study from r²SCAN+rVV10's energies, in HSE06's gap of 3.2 eV, has (0/−1) at 3.19 eV. That puts (0/−1) 0.04 eV below HSE06's conduction-band bottom.", "At a charge of 0, its nearest O (at first 1.49 Å away) moves about 0.2 Å inwards. At a charge of −1, with one unpaired electron and 45% of the atoms' spin on two Cs and one O, its nearest O (at first 1.49 Å away) moves about 0.3 Å outwards.", "At a charge of −2, DD-RSH-CAM leaves a force of 1.3 eV/Å, net of any in the perfect cell, on an atom of a localised state that misses being stable by 0.30 eV, so that state might gain up to some tenths of an eV by relaxing.", "In the study in r²SCAN, the last electron at a charge of −1 is bound hardly more deeply, if at all, than one that traps itself in the perfect crystal, which gains perhaps 1.21 eV with its self-interaction avoided. So it may belong or pass to the host, and that charge may not be stable. In our tests on nine oxides of Zn, Cd or main-group metals, DD-RSH-CAM's gap was always wider than the measured one, by 0.7 eV on average. So this gap may be too wide, and levels may lie nearer one edge or both than is given."]}, "run_times": {"this_property": ["Our DFT code, r²SCAN DFPT permittivity and Born charges with their ground state (4 atoms, 160 k-points, further k-points of its own for the field's response): 12 s on 4 vCPUs (AMD EPYC).", "Our DFT code, RPA@r²SCAN dielectric matrix at one q-point with its ground state (4 atoms, 2×2×2 k-mesh, 913 empty bands, 150 eV screening cutoff): 5 s on 16 vCPUs (AMD EPYC).", "Our DFT code, DD-RSH-CAM single point (4 atoms, 108 k-points): 21 s on 16 vCPUs (AMD EPYC).", "Our DFT code, DD-RSH-CAM's screened stand-in single point with band energies (4 atoms, 108 k-points, bands at 2 k-points): 28 s on 16 vCPUs (Intel Xeon).", "Our DFT code, r²SCAN single point, 2 runs (4 atoms): 4 s (96 k-points) and 6 s (360 k-points) on 4 vCPUs (AMD EPYC).", "Our DFT code, r²SCAN single point with band energies, 3 runs (4 atoms, 96 k-points): from 4 s (bands at 15 k-points) to 7 s (bands at 126 k-points) on 4 vCPUs (AMD EPYC), summing to 15 s.", "Our DFT code, HSE06 single point with band energies (4 atoms, 108 k-points, bands at 2 k-points): 27 s on 16 vCPUs (Intel Xeon).", "Our DFT code, r²SCAN single point with band energies (4 atoms, 192 k-points, bands at 4 k-points): 3 s on 4 vCPUs (AMD EPYC 9R45).", "Our DFT code, r²SCAN DFPT Γ-point phonons, permittivity and Born charges with their ground state (4 atoms, 160 k-points, further k-points of its own for the field's response): 28 s on 4 vCPUs (Intel Xeon 6975P-C).", "pydefect, finite-size charge corrections, 11 runs: 2 to 3 s each on 4 vCPUs (AMD EPYC), summing to 28 s.", "Its runs, timed or not, include those on the perfect crystal, and the semilocal search for the defect's structures."]}}